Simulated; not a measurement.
{"formula": "ScV5Ru6", "space_group": "Cmmm", "property": "electric field gradients and quadrupole couplings", "method": {"name": "r²SCAN", "program": "dft", "known_error": "In our tests on 74 crystals, none a known magnet or with a U, 83 quadrupole couplings lay typically 10% from the measured ones, but small ones can be far off, and in four salts with nearly degenerate d orbitals Fe's Mössbauer splittings were mostly 1.6 to 3 times too large."}, "notes": ["The gradients are for atoms at rest. Vzz is the tensor's principal value of largest size. A coupling is the size of eQVzz/h, for the isotope's tabulated quadrupole moment Q (Stone, IAEA, INDC(NDS)-0833, 2021). A site's number counts its element's sites in the structure's order.", "The gradients are those of the magnetic state, whose order, uneven filling of the orbitals or slight distortion can give a site a gradient or an asymmetry that the structure's symmetry forbids. Where it makes a site's atoms differ, the largest is given. An NQR line leaves out the hyperfine field of that order, which would split it.", "The remaining notes are on the crystal's structure and ground state.", "r²SCAN can give a metal moments that are too large, or that the real one lacks, and can choose the wrong order."], "caution": "Some of these results are doubtful; see the notes after them.", "structure": {"cell": {"a": 4.242, "b": 12.761, "c": 6.16}, "sites": [["Sc", "2a", 0, 0, 0], ["V", "2d", 0, 0, 0.5], ["V", "4i", 0, 0.3263, 0], ["V", "4j", 0, 0.3333, 0.5], ["Ru", "4l", 0, 0.5, 0.2642], ["Ru", "8n", 0, 0.1688, 0.2652]], "relaxed_in": "r²SCAN", "starting_structure": "a calculated one from the Alexandria database"}, "values": {"sites": {"Sc": {"Vzz_1e21_V_per_m2": 0.31, "asymmetry": 0.87, "isotope": "45Sc", "quadrupole_coupling_size_MHz": 1.66, "highest_NQR_line_MHz": 0.327}, "V1": {"Vzz_1e21_V_per_m2": -0.41, "asymmetry": 0.33, "Vzz_axis": "along c", "isotope": "51V", "quadrupole_coupling_size_MHz": 0.51, "highest_NQR_line_MHz": 0.108}, "V2": {"Vzz_1e21_V_per_m2": 0.69, "asymmetry": 0.05, "Vzz_axis": "along c", "isotope": "51V", "quadrupole_coupling_size_MHz": 0.868, "highest_NQR_line_MHz": 0.186}, "V3": {"Vzz_1e21_V_per_m2": 0.34, "asymmetry": 0.37, "Vzz_axis": "along c", "isotope": "51V", "quadrupole_coupling_size_MHz": 0.427, "highest_NQR_line_MHz": 0.09}, "Ru1": {"Vzz_1e21_V_per_m2": -2.4, "asymmetry": 0.28, "isotope": "101Ru", "quadrupole_coupling_size_MHz": 26.7, "highest_NQR_line_MHz": 7.89}, "Ru2": {"Vzz_1e21_V_per_m2": 2.72, "asymmetry": 0.0, "isotope": "101Ru", "quadrupole_coupling_size_MHz": 30.3, "highest_NQR_line_MHz": 9.08}}}, "ground_state": {"method": "r²SCAN", "program": "dft", "energy_above_hull_meV_per_atom": 29, "magnetic_order": "ferromagnetic"}, "notes_on_the_results": {"notes": ["At V1, a coarser mesh of k-points changes the gradient by 10%.", "At V3, a coarser mesh of k-points changes the gradient by 8%.", "By Löwdin's projections, V1's d orbitals hold 3.78 electrons, and dxy + dx²−y² − (dxz + dyz)/2 − dz² is 0.00, with z along the axis of Vzz; V2's d orbitals hold 3.78 electrons, and dxy + dx²−y² − (dxz + dyz)/2 − dz² is +0.01, with z along the axis of Vzz; V3's d orbitals hold 3.79 electrons, and dxy + dx²−y² − (dxz + dyz)/2 − dz² is +0.05, with z along the axis of Vzz. These counts move charge from anions to cations, so they compare only between sites with like neighbours, and to about 0.03 electron. A positive imbalance makes Vzz more positive, but uneven p orbitals, which aren't counted, often outweigh it.", "At Sc, Ru1 and Ru2, a coarser mesh of k-points may change the gradient by up to a quarter, or by 0.04 × 10²¹ V/m² where it is small.", "Where the asymmetry is near 1, Vzz's sign and axis say little."]}, "run_times": {"this_property": ["r²SCAN single point with electric field gradients, 2 runs (12 atoms, spin-polarised): 45 s (540 k-points) and 63 s (1,050 k-points) on 16 vCPUs (AMD EPYC).", "r²SCAN single point (12 atoms, 540 k-points, spin-polarised): 56 s on 16 vCPUs (AMD EPYC).", "Together these used 44 vCPU-minutes."]}}